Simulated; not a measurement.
{"material": "amorphous Si₄₁N₃₀B₂₉ at 2.800 g/cm³", "nominal_atomic_percent": {"B": 29.0, "N": 30.0, "Si": 41.0}, "how_its_cells_were_made": "Learned potentials (NEPs) cooled 6 melts of about 100 atoms (starting temperature 3200 to 3600 K) at 6.9 to 31 K/ps, at the stated density. Of several coolings of each, the amorphous one of lowest energy was annealed by the learned potential PET-MAD. The amorphous ones were 6 from NEP89. VASP, in r²SCAN+rVV10 without spin, then relaxed each glass's atoms at 0 K. Springs hindered gas molecules from forming while it was hot. The density is an input. So fast a quench leaves far more dangling bonds than a real film has, and the composition may really crystallise or unmix.", "cell": "Number 3 of 6. One cell's values scatter about the glass's.", "atoms_in_the_cell": {"B": 29, "N": 29, "Si": 40}, "structure": {"method": "A learned potential's quench, last relaxed in r²SCAN+rVV10 by our DFT code.", "cubic_cell_side_angstrom": 10.301, "positions_angstrom": {"B": [[7.71, 1.98, 0.96], [9.04, 6.42, 3.93], [6.81, 8.89, 6.53], [6.83, 7.4, 5.12], [5.21, 7.11, 6.97], [8.62, 3.55, 7.34], [0.2, 5.09, 7.16], [6.73, 2.49, 2.41], [1.31, 7.47, 0.87], [4.01, 2.75, 4.32], [2.75, 8.72, 1.2], [5.57, 6.77, 2.75], [6.31, 5.09, 5.96], [10.25, 9.97, 2.69], [5.3, 4.45, 9.97], [8.72, 0.21, 3.0], [8.95, 8.14, 5.71], [3.73, 10.28, 1.1], [10.11, 2.74, 6.95], [7.81, 3.23, 5.64], [0.84, 6.88, 2.39], [0.22, 1.28, 6.08], [3.58, 9.19, 5.4], [5.81, 1.4, 3.31], [8.44, 5.89, 8.5], [9.42, 2.54, 0.78], [8.41, 1.75, 2.39], [6.87, 3.18, 7.28], [6.76, 1.13, 10.12]], "N": [[4.23, 6.64, 3.21], [4.11, 6.38, 7.55], [2.99, 2.59, 5.33], [7.1, 4.37, 4.99], [0.14, 1.65, 4.66], [4.11, 10.29, 6.19], [2.7, 8.23, 6.13], [9.1, 4.95, 7.65], [4.59, 4.0, 3.89], [3.2, 3.84, 7.77], [0.72, 3.88, 6.64], [9.7, 7.26, 2.9], [1.06, 6.28, 7.29], [0.7, 8.9, 8.12], [9.15, 7.08, 8.89], [4.47, 1.55, 3.68], [6.38, 8.8, 5.12], [5.72, 8.45, 7.52], [8.23, 8.84, 6.74], [1.45, 0.44, 6.3], [3.63, 9.25, 3.99], [0.02, 8.45, 5.48], [6.47, 5.67, 2.61], [8.25, 7.17, 4.88], [2.76, 5.36, 5.41], [1.44, 6.74, 9.9], [5.99, 6.51, 5.89], [5.92, 4.3, 7.07], [1.66, 7.4, 3.49]], "Si": [[5.6, 2.73, 0.66], [4.8, 10.02, 7.75], [3.54, 2.25, 8.43], [9.74, 4.62, 3.55], [1.13, 2.56, 1.46], [0.71, 9.37, 1.02], [2.95, 1.22, 6.41], [3.23, 9.66, 9.54], [2.38, 3.9, 6.25], [8.61, 8.0, 1.65], [9.43, 4.5, 1.15], [9.06, 2.54, 4.16], [3.68, 5.17, 0.43], [8.38, 8.46, 9.66], [7.63, 5.92, 1.29], [6.68, 5.81, 9.54], [3.28, 1.89, 0.46], [3.17, 7.98, 2.96], [1.22, 9.09, 6.51], [3.37, 0.39, 3.06], [0.39, 8.49, 3.83], [2.64, 6.59, 6.57], [6.46, 8.58, 2.24], [8.41, 0.44, 9.18], [3.24, 7.32, 9.99], [3.41, 5.24, 3.82], [5.65, 9.88, 0.54], [0.5, 7.28, 8.55], [1.33, 4.81, 0.0], [6.97, 10.09, 4.02], [6.28, 4.14, 3.44], [1.12, 1.12, 3.31], [6.97, 1.38, 5.95], [5.92, 1.67, 8.35], [8.72, 0.24, 6.89], [6.09, 8.06, 9.36], [0.98, 10.27, 9.21], [1.52, 4.73, 2.46], [10.07, 2.09, 9.11], [4.59, 4.76, 8.09]]}}, "density": {"method": "It's an input.", "g_per_cm3": 2.8}, "pressure": {"method": "The static pressure at that density, in r²SCAN+rVV10 by our DFT code.", "known_error": "It was within 1.5 GPa of VASP's in 19 films. It depends on the quench, and isn't a prediction of a deposited film's stress.", "gpa": 5.7}, "thermal_conductivity": {"method": "Calculated by the harmonic theory of Allen and Feldman, in r²SCAN+rVV10 without spin, by our plane-wave PAW DFT code. That relaxed the cell's atoms again at its volume, to 0.003 eV/Å, and found its force constants by perturbation theory, at 500 eV and the k-point (¼, ¼, ¼). They were interpolated to 4×4×4 wavevectors. The long-ranged forces of the Born charges are left out in this cell, where the filled and empty levels at that k-point, which may be a defect's, lie within 0.5 eV, and the levels there are smeared by 0.05 eV. A mode's diffusivity sums its couplings to the others by the heat flux, and we gave that sum's delta function a Gaussian's standard deviation of 1.6 meV, which is four spacings of the lower half of the modes. The modes have Bose–Einstein statistics, and the structure is frozen at every temperature. Anharmonicity, the long free paths of sound waves, any electrons' heat and a film's interfaces are left out.", "known_error": "It failed its check, and can read far too low. For 17 films of silicon nitride, silicon and carbon at room temperature, it gave a median 0.7 of the measured value, and 0.4 to 1.0 for eight in ten. It told them apart no better than one constant does. Hydrogenated silicon came out at a third of the measured value, and a bulk diamond-like carbon at under a tenth. Three carbon films read 0.8 to 1.5 at room temperature, and 0.4 to 0.9 at 100 K.", "cautions": ["Some of these results are doubtful; see the notes after them."], "at_300_k_w_per_m_k": 1.02, "along_x_y_and_z_at_300_k_w_per_m_k": [1.09, 1.12, 0.868], "by_temperature_w_per_m_k": {"100 K": 0.461, "150 K": 0.692, "200 K": 0.848, "250 K": 0.952, "300 K": 1.02, "400 K": 1.11, "500 K": 1.16, "600 K": 1.19}, "notes_on_the_results": {"cautions": ["In this cell, halving or doubling the Gaussian changes the value at 100 K by 15%."]}}, "run_times": ["r²SCAN+rVV10 relaxation, perturbation theory and Allen–Feldman sums in our DFT code (98 atoms): 413 s on 16 vCPUs (AMD EPYC)."]}